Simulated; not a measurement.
{"material": "Pm-3m ScPt(110) on Pnma MoGe₂(001)", "family": "joints between two conductors", "design": {"substrate": "MoGe2", "film": "ScPt", "fit": 1}, "method": "One abrupt interface between two stoichiometric slabs in vacuum, at 0 K, with the film strained to the substrate. Indices are on the axes of each space group's standard setting. Each crystal was relaxed beforehand in r²SCAN+rVV10 in VASP. The learned potential PET-MAD ranked its faces and endings, and with D3 chose the arrangement, and but for magnetic metals and some other magnets set the film's thinning and inner displacements and each slab's far face, which DFT holds as they are. r²SCAN+rVV10 in our DFT code (PAW, 480 eV, dipole correction) relaxed up to 6 Å on each side of the interface, and the same atoms of each slab alone, for up to three pairs of endings. The values are those of the pair with the highest work of separation less the cost of its two cuts, which is the potential's less what the bare slabs gain in DFT.", "check_against_measurements": {"summary": "The works were compared with published values for 30 pairs. The 6 pairs of solid elements, whose values rest on estimated surface energies, were 0.27 J/m² off (root mean square), but the 24 of a metal on a carbide, nitride or boride, mostly measured as liquid drops and then raised by 28% (the median by which the solid metals' calculated surface energies exceed their liquids' measured surface tensions), were 1.3 J/m² too high on average, and their differences hardly beat predicting none (1.15 against 1.26 J/m²). The work functions of 41 faces, nearly all of elements, were 0.31 eV off, and 0.11 eV too low on average. Works between other compounds, and the distance, are unchecked. About a fifth of the library was added after this comparison: most of its magnets, ordered alloys and semimetals, every crystal of over 24 atoms, and those with Pr, Nd or a noble gas.", "properties": {"work of separation": {"bar": "missed, with an error in a change of 1.18 J/m², against a bar of 0.45 and 1.44 for predicting no change", "least_change_taken_as_resolved": "1.45 J/m²"}, "contact potential": {"bar": "missed, with an error in a change of 0.41 eV, against a bar of 0.30 and 0.82 for predicting no change", "least_change_taken_as_resolved": "0.45 eV"}}}, "warnings": ["Nothing tests how far the two crystals would react in time, or whether this interface could be grown. Other faces, endings or oxygen contents can give very different values."], "substrate": {"formula": "MoGe2", "space_group": "Pnma", "lattice_lengths_A": [6.334, 3.451, 8.56], "face": "(001)", "cells_in_the_ending": 1, "outer_planes_before_relaxing": "Ge, Mo at 0.3 Å, Mo at 1.7 Å, Ge at 2.0 Å", "on_the_relaxed_bare_face": "each element's outermost atom lies at a depth of 0.0 Å for Ge and 0.3 Å for Mo", "bare_work_function_eV": 4.27}, "film": {"formula": "ScPt", "space_group": "Pm-3m", "lattice_lengths_A": [3.282, 3.282, 3.282], "face": "(110)", "cells_in_the_ending": 1, "outer_planes_before_relaxing": "ScPt, ScPt at 2.3 Å", "on_the_relaxed_bare_face": "each element's outermost atom lies at a depth of 0.0 Å for Sc and 0.3 Å for Pt", "note": "The lattice lengths are the unstrained crystal's, and the bare levels the strained film's.", "bare_work_function_eV": 3.8}, "fit": "6 cells of ScPt(110) on 4 of MoGe₂(001), with [001] along [100], in 87.4 Å² and 132 atoms; the film is strained by −0.9% and −3.5% in the plane and +2.5% along its normal", "values": {"work_of_separation_J_per_m2": 2.81, "shortest_distance_across_A": 2.45, "contact_potential_eV": -0.48}, "standard_errors": {}, "definitions": {"work_of_separation_J_per_m2": "The energy to part the interface into two relaxed slabs, with the film still strained.", "shortest_distance_across_A": "The shortest distance between an atom of the substrate and one of the film.", "contact_potential_eV": "The film's work function less the substrate's, on the bare faces that join."}, "search": ["the learned potential PET-MAD, with D3's dispersion, relaxed 32 placings of 2 pairs of endings, and has a work of separation of 3.03 J/m² for this one", "MoGe₂ ends, before relaxing and in one cell of its face, in Ge, Mo at 0.3 Å, Mo at 1.7 Å, Ge at 2.0 Å", "ScPt ends, before relaxing and in one cell of its face, in ScPt, ScPt at 2.3 Å"], "other_endings": ["in the same DFT with MoGe₂ ending in Ge, Ge at 0.7 Å, Ge at 1.5 Å, Mo at 1.8 Å, which ranks 0.19 J/m² behind: contact potential −1.52 eV and work of separation 2.51 J/m², with a bare work function of 5.32 eV for MoGe₂ and Pt–Ge nearest across (its joined cell's furthest atom, of Pt, moved 0.66 Å)"], "bonding": "shortest distance across 2.45 Å (Pt–Ge, the film's atom first); contacts within 1.17 times their covalent radii and 0.7 Å of both atoms' shortest: Pt–Ge 4.6 per nm² at 2.45–2.53 Å, Pt–Mo 8.0 per nm² at 2.64–3.26 Å, Sc–Mo 12.6 per nm² at 2.70–3.34 Å, Sc–Ge 9.1 per nm² at 2.71–3.04 Å", "structure": {"cell_A": [[0.0, 6.334, 0.0], [-13.805, 0.0, 0.0], [0.0, 0.0, 38.4]], "symbols": "Ge Ge Ge Mo Mo Ge Ge Ge Ge Mo Mo Ge Ge Ge Ge Mo Mo Ge Ge Ge Ge Mo Mo Ge Ge Ge Ge Mo Mo Ge Ge Ge Ge Mo Mo Ge Ge Ge Ge Mo Mo Ge Ge Ge Ge Mo Mo Ge Ge Ge Ge Mo Mo Ge Ge Ge Ge Mo Mo Ge Ge Ge Ge Mo Mo Ge Ge Ge Ge Mo Mo Ge Sc Pt Sc Pt Sc Pt Sc Pt Sc Pt Sc Pt Sc Pt Sc Pt Sc Pt Sc Pt Sc Pt Sc Pt Sc Pt Sc Pt Sc Pt Sc Pt Sc Pt Sc Pt Sc Pt Sc Pt Sc Pt Sc Pt Sc Pt Sc Pt Sc Pt Sc Pt Sc Pt Sc Pt Sc Pt Sc Pt", "substrate_atoms": 72, "positions_from_the_learned_potential_A": [[-9.48, 5.47, 7.41], [-7.76, 0.85, 8.17], [-9.49, 2.87, 9.2], [-7.76, 4.8, 9.42], [-7.76, 1.59, 10.71], [-9.49, 5.93, 11.04], [-7.76, 4.04, 11.86], [-9.49, 2.31, 12.56], [-7.77, 0.4, 13.34], [-9.49, 4.75, 13.68], [-9.49, 1.59, 15.02], [-7.77, 3.58, 15.38], [-9.49, 5.49, 16.14], [-7.76, 0.9, 16.85], [-9.45, 2.77, 17.87], [-7.74, 4.77, 17.95], [-7.67, 1.53, 19.34], [-9.46, 6.04, 19.32], [-6.03, 5.47, 7.41], [-4.31, 0.85, 8.17], [-6.04, 2.87, 9.2], [-4.31, 4.8, 9.42], [-4.31, 1.59, 10.71], [-6.04, 5.93, 11.04], [-4.31, 4.04, 11.86], [-6.04, 2.31, 12.56], [-4.31, 0.4, 13.34], [-6.04, 4.75, 13.68], [-6.04, 1.59, 15.0], [-4.31, 3.58, 15.38], [-6.03, 5.5, 16.13], [-4.31, 0.89, 16.83], [-6.04, 2.79, 17.74], [-4.31, 4.77, 17.95], [-4.31, 1.62, 19.26], [-5.98, 5.94, 19.5], [-2.58, 5.47, 7.41], [-0.85, 0.85, 8.17], [-2.59, 2.87, 9.2], [-0.86, 4.8, 9.42], [-0.86, 1.59, 10.71], [-2.59, 5.93, 11.04], [-0.86, 4.04, 11.86], [-2.59, 2.31, 12.56], [-0.86, 0.4, 13.34], [-2.59, 4.75, 13.68], [-2.58, 1.59, 15.0], [-0.86, 3.58, 15.38], [-2.59, 5.5, 16.13], [-0.87, 0.9, 16.85], [-2.59, 2.79, 17.75], [-0.89, 4.77, 17.95], [-0.95, 1.53, 19.34], [-2.65, 5.94, 19.5], [-12.93, 5.47, 7.41], [-11.21, 0.85, 8.17], [-12.94, 2.87, 9.2], [-11.22, 4.8, 9.42], [-11.21, 1.59, 10.71], [-12.94, 5.93, 11.04], [-11.22, 4.04, 11.86], [-12.94, 2.31, 12.56], [-11.22, 0.4, 13.34], [-12.94, 4.75, 13.68], [-12.94, 1.59, 15.02], [-11.22, 3.58, 15.4], [-12.94, 5.49, 16.14], [-11.21, 0.93, 16.86], [-12.98, 2.77, 17.87], [-11.22, 4.78, 17.96], [-11.21, 1.57, 19.36], [-12.97, 6.04, 19.31], [-8.91, 4.08, 30.99], [-6.62, 5.67, 30.72], [-6.61, 4.08, 28.57], [-8.91, 5.67, 28.63], [-8.91, 4.08, 26.23], [-6.61, 5.67, 26.23], [-6.59, 4.02, 23.8], [-8.87, 5.65, 24.01], [-8.79, 3.84, 20.99], [-6.87, 5.66, 21.77], [-4.31, 4.08, 30.99], [-2.01, 5.67, 30.72], [-2.01, 4.08, 28.57], [-4.31, 5.67, 28.63], [-4.3, 4.08, 26.23], [-2.0, 5.67, 26.23], [-2.02, 4.02, 23.8], [-4.31, 5.6, 24.02], [-4.31, 3.93, 21.12], [-1.75, 5.66, 21.76], [-13.51, 4.08, 30.99], [-11.22, 5.67, 30.72], [-11.21, 4.08, 28.57], [-13.51, 5.67, 28.63], [-13.51, 4.08, 26.23], [-11.21, 5.67, 26.23], [-11.21, 4.3, 23.69], [-13.56, 5.65, 24.02], [-13.64, 3.84, 20.98], [-11.21, 5.36, 21.04], [-8.91, 0.92, 30.99], [-6.62, 2.5, 30.72], [-6.61, 0.91, 28.57], [-8.91, 2.5, 28.63], [-8.91, 0.91, 26.23], [-6.61, 2.5, 26.23], [-6.63, 0.92, 23.93], [-8.95, 2.6, 23.85], [-9.15, 0.82, 21.75], [-6.43, 2.34, 21.62], [-4.31, 0.92, 30.99], [-2.01, 2.5, 30.72], [-2.01, 0.91, 28.57], [-4.31, 2.5, 28.63], [-4.3, 0.91, 26.23], [-2.0, 2.5, 26.23], [-1.99, 0.92, 23.93], [-4.31, 2.51, 23.82], [-4.31, 0.68, 21.73], [-2.2, 2.34, 21.62], [-13.51, 0.92, 30.99], [-11.22, 2.5, 30.72], [-11.21, 0.91, 28.57], [-13.51, 2.5, 28.63], [-13.51, 0.91, 26.23], [-11.21, 2.5, 26.23], [-11.21, 1.02, 23.99], [-13.47, 2.6, 23.85], [-13.27, 0.81, 21.75], [-11.22, 2.61, 21.75]], "relaxed_positions_A": [[-9.48, 5.47, 7.41], [-7.76, 0.85, 8.17], [-9.49, 2.87, 9.2], [-7.76, 4.8, 9.42], [-7.76, 1.59, 10.71], [-9.49, 5.93, 11.04], [-7.76, 4.04, 11.86], [-9.49, 2.31, 12.56], [-7.77, 0.4, 13.34], [-9.49, 4.75, 13.68], [-9.49, 1.59, 15.02], [-7.77, 3.57, 15.39], [-9.5, 5.48, 16.15], [-7.76, 0.89, 16.83], [-9.44, 2.76, 17.79], [-7.75, 4.75, 17.94], [-7.66, 1.51, 19.32], [-9.46, 6.04, 19.31], [-6.03, 5.47, 7.41], [-4.31, 0.85, 8.17], [-6.04, 2.87, 9.2], [-4.31, 4.8, 9.42], [-4.31, 1.59, 10.71], [-6.04, 5.93, 11.04], [-4.31, 4.04, 11.86], [-6.04, 2.31, 12.56], [-4.31, 0.4, 13.34], [-6.04, 4.75, 13.68], [-6.04, 1.59, 15.01], [-4.31, 3.58, 15.38], [-6.04, 5.49, 16.13], [-4.31, 0.87, 16.8], [-6.03, 2.77, 17.7], [-4.31, 4.75, 17.93], [-4.31, 1.6, 19.23], [-5.94, 5.9, 19.51], [-2.58, 5.47, 7.41], [-0.85, 0.85, 8.17], [-2.59, 2.87, 9.2], [-0.86, 4.8, 9.42], [-0.86, 1.59, 10.71], [-2.59, 5.93, 11.04], [-0.86, 4.04, 11.86], [-2.59, 2.31, 12.56], [-0.86, 0.4, 13.34], [-2.59, 4.75, 13.68], [-2.58, 1.59, 15.01], [-0.86, 3.57, 15.39], [-2.59, 5.49, 16.13], [-0.87, 0.89, 16.83], [-2.6, 2.77, 17.7], [-0.88, 4.75, 17.94], [-0.97, 1.51, 19.32], [-2.68, 5.9, 19.51], [-12.93, 5.47, 7.41], [-11.21, 0.85, 8.17], [-12.94, 2.87, 9.2], [-11.22, 4.8, 9.42], [-11.21, 1.59, 10.71], [-12.94, 5.93, 11.04], [-11.22, 4.04, 11.86], [-12.94, 2.31, 12.56], [-11.22, 0.4, 13.34], [-12.94, 4.75, 13.68], [-12.94, 1.59, 15.02], [-11.22, 3.58, 15.39], [-12.94, 5.48, 16.15], [-11.22, 0.92, 16.85], [-12.99, 2.76, 17.79], [-11.22, 4.77, 17.96], [-11.22, 1.61, 19.33], [-12.98, 6.04, 19.31], [-8.92, 4.1, 31.05], [-6.62, 5.69, 30.78], [-6.62, 4.1, 28.63], [-8.92, 5.69, 28.69], [-8.92, 4.1, 26.29], [-6.61, 5.69, 26.29], [-6.58, 4.05, 23.82], [-8.89, 5.68, 24.08], [-8.79, 3.82, 20.97], [-6.91, 5.66, 21.76], [-4.32, 4.1, 31.05], [-2.02, 5.69, 30.78], [-2.02, 4.1, 28.63], [-4.32, 5.69, 28.69], [-4.31, 4.1, 26.29], [-2.01, 5.69, 26.29], [-2.04, 4.05, 23.81], [-4.31, 5.67, 24.14], [-4.31, 3.91, 21.12], [-1.71, 5.66, 21.75], [-13.52, 4.1, 31.05], [-11.23, 5.69, 30.78], [-11.22, 4.1, 28.63], [-13.52, 5.69, 28.69], [-13.52, 4.1, 26.29], [-11.22, 5.69, 26.29], [-11.21, 4.35, 23.67], [-13.54, 5.68, 24.07], [-13.64, 3.82, 20.97], [-11.22, 5.35, 20.99], [-8.92, 0.94, 31.05], [-6.62, 2.52, 30.78], [-6.62, 0.93, 28.63], [-8.92, 2.52, 28.69], [-8.92, 0.93, 26.29], [-6.61, 2.52, 26.29], [-6.66, 0.93, 23.95], [-8.95, 2.62, 23.86], [-9.19, 0.8, 21.77], [-6.41, 2.34, 21.61], [-4.32, 0.94, 31.05], [-2.02, 2.52, 30.78], [-2.02, 0.93, 28.63], [-4.32, 2.52, 28.69], [-4.31, 0.93, 26.29], [-2.01, 2.52, 26.29], [-1.97, 0.93, 23.94], [-4.31, 2.5, 23.86], [-4.31, 0.66, 21.76], [-2.21, 2.34, 21.61], [-13.52, 0.94, 31.05], [-11.23, 2.52, 30.78], [-11.22, 0.93, 28.63], [-13.52, 2.52, 28.69], [-13.52, 0.93, 26.29], [-11.22, 2.52, 26.29], [-11.21, 1.07, 24.05], [-13.48, 2.62, 23.86], [-13.24, 0.8, 21.77], [-11.21, 2.62, 21.76]], "largest_force_eV_per_A": 0.029}, "run_times": ["structure search with the learned potential PET-MAD and D3 (132 atoms): 308 s on 16 vCPUs (AMD EPYC).", "r²SCAN+rVV10 relaxation of a slab in our DFT code, 5 runs (60 to 132 atoms): 104 to 1,175 s each on 16 vCPUs (AMD EPYC, Intel Xeon).", "r²SCAN+rVV10 single point of a slab in our DFT code, 5 runs (60 to 132 atoms): 46 to 237 s each on 16 vCPUs (AMD EPYC)."]}